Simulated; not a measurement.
{"formula": "CsMgPO4·6H2O", "space_group": "F-43m", "property": "Pockels effect", "method": {"name": "r²SCAN perturbation theory for χ⁽²⁾, the Raman tensors, the Born charges and the vibrations at Γ, in a clamped cell at 0 K and at low optical frequency", "program": "The DFT code, with our own scripts for combining those by Veithen, Gonze and Ghosez's formula", "known_error": "In our tests of χ⁽²⁾, from which the electrons' part follows, on 17 crystals with gaps over 1.5 eV in r²SCAN, a main entry was typically 15% from the one measured with infrared light and at worst 3 times it, in NaNO₂, and small entries were far rougher."}, "notes": ["The electrons' response keeps r²SCAN's own gap, which is about 5.3 eV on its k-mesh, though a mesh can miss the band edges. The electrons' part of r doesn't rest on the vibrations, and is given for its own best directions.", "The groups that contain hydrogen are held in one orientation here. In a real crystal such groups often turn or are disordered, which can average their share of the effect away.", "The remaining notes are on the crystal's structure and ground state.", "The gap in r²SCAN is typically 20 to 30% too narrow, by our tests."], "caution": "Some of these results are doubtful; see the notes after them.", "values": {"largest_r_pm_per_V": null, "largest_n3r_pm_per_V": null, "largest_n3r_over_the_permittivity_along_the_field_pm_per_V": null, "largest_electrons_part_pm_per_V": 0.9, "refractive_index": 1.5}, "structure": {"cell": {"a": 10.019}, "sites": [["Cs", "4a", 0, 0, 0], ["Mg", "4c", 0.25, 0.25, 0.25], ["H", "48h", 0.1922, 0.1922, 0.5117], ["P", "4b", 0.5, 0.5, 0.5], ["O", "16e", 0.5891, 0.5891, 0.5891], ["O", "24g", 0.0439, 0.25, 0.25]], "relaxed_in": "r²SCAN", "starting_structure": "a measured one from the Crystallography Open Database"}, "ground_state": {"method": "r²SCAN", "program": "dft", "energy_above_hull_meV_per_atom": 0, "magnetic_order": "none"}, "notes_on_the_results": {"notes": ["No r is given. A vibration at Γ is imaginary, at 45i cm⁻¹, so in r²SCAN the crystal would distort, unless zero-point motion or heat holds it. The ions' response is given only at a minimum. That vibration's kinetic energy is 97% O. Moving the atoms along the vibration at 45i cm⁻¹ would lower the space group to I-4, R3 or Cm, or further, depending on how its components are combined."]}, "run_times": {"this_property": ["r²SCAN DFPT Raman tensors and χ⁽²⁾ with their ground state (25 atoms, 3×3×3 k-mesh, further k-points of its own for the field's response): 19 s on 16 vCPUs (AMD EPYC).", "r²SCAN DFPT Γ-point phonons, permittivity and Born charges with their ground state (25 atoms, 4×4×4 k-mesh, further k-points of its own for the field's response): 42 s on 16 vCPUs (AMD EPYC).", "Together these used 16 vCPU-minutes."]}}